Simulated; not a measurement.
{"formula": "AcNpTiO6", "space_group": "P312", "property": "refractive index and optical absorption", "method": {"name": "r²SCAN by independent particles, moved to HSE06's gap, without excitons, local fields, phonons or spin–orbit coupling", "program": "dft", "known_error": "In our test on PbTe, whose gap spin–orbit coupling nearly closes, this method falsely made it a solar cell of 28% efficiency."}, "notes": ["Spin–orbit coupling, which is left out, splits a partly filled f shell, and may change the gap and this spectrum markedly.", "The onsets share the error of HSE06's gap. We have no test on such magnets, and in our tests on four magnetic dioxides of actinides HSE06 missed the measured gap by 0.3 eV on average.", "The remaining notes are on the crystal's structure and ground state.", "A partly filled 5f shell has several states in r²SCAN, and a calculation can end in one that is up to 0.1 eV per atom above the lowest, with another gap and another ranking of the magnetic orders.", "The ground state's moments on neptunium are the spins alone, without the orbital moments that spin–orbit coupling brings. The real moments on neptunium, and their order, may be quite different, or they may vanish.", "r²SCAN puts the filled 5f levels of neptunium too high and the empty ones too low, so the real gap may be much wider than r²SCAN's, as it was by 1.5 to 2 eV in our tests of three dioxides.", "The ground state's two gaps alone don't show whether spin–orbit coupling has inverted the bands.", "With spin–orbit coupling a gap in r²SCAN is usually too narrow, unless the bands are inverted, so it needn't be nearer the real one than the gap without.", "r²SCAN can choose the wrong magnetic order, or give one to a crystal that really has none."], "caution": "Some of these results are doubtful; see the notes after them.", "values": {"refractive_index_at_long_wavelengths": 2.06, "electronic_permittivity": 4.24, "refractive_index_at_589_nm": 2.13, "refractive_index_at_589_nm_by_polarisation": {"across c": 2.21, "along c": 1.96}, "birefringence_at_long_wavelengths": 0.194, "birefringence_at_589_nm": 0.248, "abbe_number": 15, "onset_of_direct_absorption_at_1_per_μm_eV": 3.04, "onset_above_band_gap_eV": 0.1, "onset_of_direct_absorption_at_10_per_μm_eV": 3.05, "direct_absorption_at_589_nm_per_μm": 0, "efficiency_of_an_ideal_solar_cell_0.5_μm_thick_by_direct_absorption_percent": 3.8}, "structure": {"cell": {"a": 5.476, "c": 5.276}, "sites": [["Ac", "1a", 0, 0, 0], ["Np", "1d", "1/3", "2/3", 0.5], ["Ti", "1f", "2/3", "1/3", 0.5], ["O", "6l", 0.3827, 0.0206, 0.2904]], "relaxed_in": "r²SCAN", "starting_structure": "a calculated one from the Alexandria database"}, "ground_state": {"method": "r²SCAN", "program": "dft", "energy_above_hull_meV_per_atom": 67, "magnetic_order": "ferromagnetic", "kind_of_order_is_decided_in_this_method": false}, "notes_on_the_results": {"notes": ["Spin–orbit coupling takes much of r²SCAN's gap, so this spectrum, which lacks it, may be far from the real one.", "Every transition is moved up by 2.14 eV, which makes the least direct gap 3.04 eV, as in HSE06. The band gap in HSE06 is 2.94 eV, and without phonons nothing is absorbed between the two.", "The transition across r²SCAN's least direct gap, at M, is weak: its Kane energy 2|p|²/m is 0.07 eV, as a mean over polarisations (0.10 across c and 0.00 along c). No transition at that point up to 3.0 eV higher has a mean Kane energy of 1 eV. But absorption is strong just above that gap, so the transition across the least direct gap doesn't describe the edge.", "Some polarisation reaches 1 per μm at 3.04 eV, and at 3.23 eV all of them do, a spread of 0.20 eV. By axis, it is first reached at 3.04 eV across c and 3.23 eV along c.", "Up to 10 eV, the mean ε₂, smoothed by 0.1 eV, has peaks of 1.7 at 3.1 eV, 0.26 at 4.3 eV and 5.0 at 6.6 eV.", "Sunlight (AM1.5G) offers 2.2 mA/cm² above the band gap of 2.94 eV, of which a film 500 nm thick on a mirror, with no reflection at its front, absorbs 1.6 by direct transitions. With only the radiative loss of a perfect absorber with that gap, a film's efficiency would be 3.8%. That is as uncertain as the absorption near the edge.", "The shift exceeds the gap that it corrects, so the strength of the absorption near the edge is uncertain. Where that absorption is strong, the index is uncertain too, even at long wavelengths. In a magnet one shift for all transitions is crude, and those within an ion's own shell, which colour many such crystals, are missing. With Np, spin–orbit coupling could lower the edge by anything from almost nothing to about 1.2 eV, and no value from this spectrum is corrected for that. If p, d or f levels of Np form a band edge, spin–orbit coupling mixes them, which can brighten a weak or forbidden transition, though not one that parity forbids, and can shrink the spread between polarisations. r²SCAN misplaces the f levels of Np, so the transitions from or to them are unreliable.", "The remaining notes are on the crystal's structure and ground state.", "The magnetic order is undecided, since the lowest states are too close to rank with confidence.", "The gap depends on the order: in r²SCAN and on the same k-points, another state, with opposed spins and no net moment, has a gap that is 0.07 eV wider."]}, "run_times": {"this_property": ["HSE06 single point with band energies, 2 runs (9 atoms, 4×4×4 k-mesh, bands at 4 k-points, spin-polarised): 3.0 to 6.8 min each on 16 vCPUs (Intel Xeon).", "PBEsol+U single point, 2 runs (9 atoms, 3×3×3 k-mesh, spin-polarised): 10 to 13 s each on 4 vCPUs (Intel Xeon).", "PBEsol+U search for the lowest filling of the orbitals (9 atoms, 3×3×3 k-mesh, spin-polarised, light settings): 43 s on 4 vCPUs (Intel Xeon).", "r²SCAN single point with independent-particle optics, 2 runs (9 atoms, 392 k-points, spin-polarised): 2.2 min (1 k-point for the optics, 42 empty bands) and 21 min (59 empty bands, k·p interpolation between the k-points) on 4 vCPUs (Intel Xeon).", "Together these used 4.2 vCPU-hours."]}}